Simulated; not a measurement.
{"formula": "Sc4Zr", "space_group": "Cmmm", "property": "relaxed structure and formation energy", "method": {"name": "r²SCAN", "program": "dft", "known_error": "On alloys and other crystals with few anions or none in our tests, it missed measured formation enthalpies by 0.05 eV per atom and volumes by 1.5% on average. Its competing phases and elements may have used any of our builds. Put on one zero, their energies agreed within 0.13 meV per atom in nine of ten, but about one magnetic run in fifty ended in another state."}, "notes": ["A learned potential took the relaxation's first steps, and DFT finished it. No distortion of lower symmetry was looked for, except any that an order of spins or orbitals brings, so the crystal may be unstable against one.", "The hull is built from a list of measured and predicted phases of these elements, in the same method. Most of those were relaxed by a learned potential and then loosely by DFT, which in a few left the potential's cell as it was.", "In our tests the cohesive energies of 22 transition metals missed by 0.4 eV per atom on average, and a compound carries its elements' errors in proportion.", "The states at the Fermi level are averaged over about 0.1 eV.", "A label such as Sc1 counts that element's sites, in the structure's order.", "The formation energy is relative to hcp Sc (ferromagnetic in r²SCAN, unlike the real metal; the moments lower that metal by about 40 meV per Sc atom) and ω-Zr (lower in r²SCAN than its usual form).", "r²SCAN can give a metal moments that are too large, or that the real one lacks, and can choose the wrong order."], "caution": "Some of these results are doubtful; see the notes after them.", "values": {"formation_energy_eV_per_atom": 0.073, "energy_above_hull_meV_per_atom": 77, "cohesive_energy_eV_per_atom": 4.29, "band_gap_eV": 0.0, "states_at_fermi_level_per_eV_per_atom": 0.97, "unenhanced_sommerfeld_coefficient_mJ_per_K2_per_mol_of_atoms": 2.28, "density_g_per_cm3": 3.68, "volume_Å3_per_atom": 24.43, "magnetic_order": "antiferromagnetic", "kind_of_order_is_decided_in_this_method": true, "net_moment_μB_per_formula_unit": 0.0, "dimensions_of_bonding": 3, "is_polar": false, "nearest_neighbours_Å": {"Sc–Sc": 2.94, "Sc–Zr": 3.05}, "neighbours": {"Sc1": "10 Sc at 2.94 to 3.39 Å and 1 Zr at 3.05 Å", "Sc2": "9 Sc at 3.20 to 3.39 Å and 4 Zr at 3.37 Å", "Zr": "10 Sc (2 at 3.05 and 8 at 3.37 Å) and 2 Zr at 3.20 Å [cuboctahedron]"}, "lowest_mixture_of_other_formulas": [{"formula": "Sc", "share_of_atoms": 0.775}, {"formula": "ScZr8", "space_group": "P6/mmm", "share_of_atoms": 0.225, "formation_energy_eV_per_atom": -0.02, "structure_is_by_analogy": true}], "energy_above_that_mixture_meV_per_atom": 77}, "structure": {"cell": {"a": 4.99, "b": 15.282, "c": 3.203}, "sites": [["Sc", "4i", 0, 0.1993, 0], ["Sc", "4j", 0, 0.395, 0.5], ["Zr", "2a", 0, 0, 0]], "relaxed_in": "r²SCAN", "before_relaxation": {"source": "a calculated one from the Alexandria database", "space_group": "Cmmm", "cell": {"a": 4.887, "b": 15.297, "c": 3.182}, "sites": [["Sc", "4i", 0, 0.1973, 0], ["Sc", "4j", 0, 0.3951, 0.5], ["Zr", "2a", 0, 0, 0]]}}, "notes_on_the_results": {"notes": ["Another structure of this formula, one from Alexandria in space group I4/m, lies 2 meV per atom below the crystal, which counts as a tie, and has nearly the same volume.", "In its magnetic order, a distortion shifts atoms by up to 0.01 Å, which is averaged out in the structure that is given."]}, "run_times": {"relaxation_and_ground_state": ["The learned potential PET-MAD, first guess at the structure, which DFT may not use (5 atoms): 11 s on 4 vCPUs (AMD EPYC).", "r²SCAN single point, 10 runs: from 10 s (5 atoms, 288 k-points, light settings) to 92 s (10 atoms, 144 k-points, spin-polarised, light settings) on 4 vCPUs (Intel Xeon), summing to 6.8 min.", "r²SCAN single point, 6 runs (spin-polarised): from 12 s (10 atoms, 144 k-points, light settings) to 3.4 min (20 atoms, 144 k-points, light settings) on 16 vCPUs, summing to 5.8 min.", "r²SCAN relaxation, 2 runs (spin-polarised, 5 steps): 22 s (5 atoms, 336 k-points) and 55 s (10 atoms, 180 k-points) on 16 vCPUs (Intel Xeon).", "r²SCAN single point with band energies (10 atoms, 384 k-points, bands at 252 k-points, spin-polarised): 1.7 min on 16 vCPUs (Intel Xeon).", "Together these used 2.8 vCPU-hours."]}}